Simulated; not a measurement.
{"material": "amorphous As₄₅Te₅₅", "family": "infrared chalcogenide glasses", "design": {"base": "Te", "second": "As", "second_percent": 45, "third": null, "third_percent": 0, "fourth": null, "fourth_percent": 0}, "nominal_atomic_percent": {"As": 45.0, "Te": 55.0}, "method": "A learned potential (a NEP) made 4 melts of about 100 atoms at 1400 K. The DFT code then cooled them on r²SCAN+rVV10's own forces, from 1200 to 300 K at 14 K/ps under 0.3 GPa, at Γ, with large-core PAW datasets, a cutoff of 300 eV, a smearing of 0.15 eV, steps of 12 fs and a loose convergence of the electrons. It then relaxed the atoms and the volume at 0 K, with its usual datasets. The load was chosen to bring six trial glasses near their measured densities when a learned potential cooled them. So fast a quench leaves more disorder than a real glass has, and the composition may really crystallise or unmix. The DFT code calculated the cells in r²SCAN+rVV10 at Γ, without spin. A cell counts as relaxed if no force is over 0.15 eV/Å. A learned potential proposes how the ions follow a strain or a field, and directions in which it slides are pinned. That can leave one cell's modulus a fifth too high. The moduli are Voigt's averages, an upper bound. Neighbours are counted within 0.4 Å of the sum of their covalent radii but not across four-membered rings, and their means are over the atoms. The mean bond length averages each kind of bond's median. The formation energy is from the elements' crystals, in the same build and at the same cutoff but on their own k-meshes, with no correction. The electrons' responses are plain r²SCAN's. ε∞ and the Born charges are by perturbation theory, on a shifted 2×2×2 mesh. The spectrum is the DFT code's, of independent electrons on a 2×2×2 mesh, with the empty bands raised by HSE06's shift. Tauc's line is fitted where α is 100,000 to 400,000 per cm. The index is at 1550 nm, from that spectrum alone. The index leaves out the defects' absorption, below the Tauc gap or under 0.25 eV in r²SCAN. From that cut up to the foot of the range of Tauc's fit, or to 0.2 eV above the cut if that is higher, ε₂ is capped by a curve of Tauc's form, (1 − cut/E)², which is scaled to meet the spectrum there, so that ε₂ falls to zero with no step. That shape is a choice. The index's standard error holds the cut and the cap still. A nearly gapless cell's index can be a fifth from the others'. The gap between a cell's HSE06 levels is left out where its gap at Γ in r²SCAN+rVV10 is under 0.25 eV, as such a cell may have a lower state with spin. In plain r²SCAN the mean gap of the cells whose HSE06 gaps are given is 0.67 eV at Γ, but 0.52 eV on the spectrum's mesh, so a gap at Γ can overstate a cell's band gap.", "check_against_measurements": "None of these values has been checked against measurements.", "density_g_per_cm3": {"mean": 5.273, "standard_error": 0.03, "cells": 4}, "youngs_modulus_gpa": null, "refractive_index": {"mean": 4.003, "standard_error": 0.046, "cells": 4}, "static_dielectric_constant": {"mean": 20.263, "standard_error": 0.848, "cells": 3}, "tauc_gap_ev": {"mean": 0.832, "standard_error": 0.038, "cells": 4}, "mean_coordination": {"mean": 2.495, "standard_error": 0.01, "cells": 4}, "mean_bond_length_angstrom": {"mean": 2.631, "standard_error": 0.003, "cells": 4}, "formation_energy_ev_per_atom": {"mean": 0.111, "standard_error": 0.005, "cells": 4}, "reuss_lower_bound_on_youngs_modulus_gpa": null, "neighbours": {"As": {"As": {"number": 1.533, "median_distance_angstrom": 2.49}, "Te": {"number": 1.467, "median_distance_angstrom": 2.643}}, "Te": {"As": {"number": 1.2, "median_distance_angstrom": 2.643}, "Te": {"number": 0.882, "median_distance_angstrom": 2.798}}}, "spectrum": {"note": "Near and below the gap it includes the defect states that so fast a quench leaves. There one cell's transition can dominate, and so coarse a mesh can exaggerate it.", "photon_energy_ev": [0.3, 0.8, 1.3, 1.8, 2.3, 2.8, 3.3, 3.8], "epsilon_2": [0.0, 1.423, 5.141, 11.948, 15.216, 15.754, 14.722, 13.176]}, "each_cells_hse06_gap_between_levels_at_gamma_ev": [null, 1.036, 1.066, 0.824], "hse06_shift_of_the_spectrum_ev": 0.329, "each_cells_refractive_index": [4.075, 3.864, 4.045, 4.025], "notes_on_the_results": {"why_null": "Values of youngs_modulus_gpa and reuss_lower_bound_on_youngs_modulus_gpa that aren't known to be sound are left out.", "remarks": ["Cell 1 gave no response to a field. Its gap in r²SCAN is under 0.25 eV, at Γ or on a 2×2×2 mesh, which is too narrow for a response to a field.", "HSE06's highest filled and lowest empty levels at Γ may be a defect's.", "HSE06's shift is how much further apart it puts the six levels on each side of the gap, on average, than r²SCAN does.", "Tauc's line is fitted to the cells' mean r²SCAN spectrum of independent electrons, raised by HSE06's shift, where α is 100,000 to 400,000 cm⁻¹.", "The cells that have a spectrum have a mean density of 5.273 g/cm³.", "The index depends on the place and the shape of its cut. With a linear ramp from 0.2 eV below the cut to 0.2 eV above it, in place of the cap, it would be 4.028."]}, "run_times": ["melt and quench on a learned NEP in LAMMPS, and an anneal on PET-MAD-S 1.6, of which only 4 hot melts are used here, 6 runs (98 to 102 atoms): 725 to 747 s each on 4 vCPUs (Intel Xeon).", "r²SCAN+rVV10 dynamics in the DFT code, for one of a quench's four stages, 16 runs (98 to 102 atoms): 152 to 205 s each on one H100.", "r²SCAN+rVV10 relaxation, 4 runs (98 to 102 atoms): 85 to 304 s each on 8 vCPUs (AMD EPYC, Intel Xeon).", "r²SCAN optical spectrum and HSE06 levels in the DFT code, 4 runs (98 to 102 atoms): 131 to 187 s each on 16 vCPUs (AMD EPYC).", "r²SCAN+rVV10 elastic constants in the DFT code, with the ions' moves proposed by the learned potential PET-MAD-S 1.6, 4 runs (98 to 102 atoms): 182 to 337 s each on 16 vCPUs (AMD EPYC, Intel Xeon).", "r²SCAN response to a field in the DFT code, 3 runs (98 to 102 atoms): 24 to 36 s each on one H100.", "r²SCAN+rVV10 force constants in the DFT code, along moves proposed by the learned potential PET-MAD-S 1.6, 3 runs (98 to 102 atoms): 164 to 203 s each on 16 vCPUs (AMD EPYC, Intel Xeon)."]}